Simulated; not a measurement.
{"formula": "PbVOBr4", "space_group": "C2", "property": "effective masses", "method": {"name": "r²SCAN+U+rVV10 without spin–orbit coupling or phonons, as the bare bands' conductivity masses, averaged over each edge's carriers at 300 K", "program": "The DFT code and BoltzTraP2 26.3.1"}, "notes": ["The layers lie in the bc plane.", "A carrier's mass is the harmonic mean over directions.", "The distance to the next band is the least at one k-point, among the states within 0.1 eV of the edge.", "Spin–orbit coupling on its heavy atoms can change the masses markedly.", "The moments are held in their order, which a real crystal may have lost at 300 K. Another order, even of nearly the same energy, can halve or double a heavy mass.", "Values are capped at 50 mₑ. A heavier mass is only rough, and the interpolation's noise can make it far too light.", "These masses can depend strongly on the U, and with the same U two codes differed by a quarter in one of our tests. Real carriers in such a crystal may hop as small polarons, which are left out.", "The remaining notes are on the crystal's structure and ground state.", "In our tests on five chlorides and bromides, the gap in r²SCAN with a U was up to 1.5 eV too narrow.", "r²SCAN+U+rVV10 can choose the wrong magnetic order, or give one to a crystal that really has none.", "A U can give moments to a compound with one d electron that really has none, as it does the metal SrVO₃, and VO₂, whose ions really pair."], "caution": "Some of these results are doubtful; see the notes after them.", "structure": {"cell": {"a": 13.168, "b": 3.8, "c": 7.246, "beta": 106.26}, "sites": [["Pb", "2a", 0, 0, 0], ["V", "2b", 0, 0.4353, 0.5], ["O", "2b", 0, 0.006, 0.5], ["Br", "4c", 0.1396, 0.5098, 0.8194], ["Br", "4c", 0.138, 0.5107, 0.3202]], "relaxed_in": "r²SCAN+U+rVV10 (U = 1 eV on V)", "starting_structure": "a calculated one from the Alexandria database"}, "values": {"electron_mass_mₑ": 4.0, "electron_masses_by_direction_mₑ": {"along b": 1.4, "at 26° from [101]": "over 50", "at 7° from [10−1]": "over 50"}, "electron_mass_within_layers_mₑ": 2.7, "electron_density_of_states_mass_mₑ": 8.4, "effective_density_of_conduction_states_at_300_K_per_cm3": 6.1e+20, "distance_to_the_next_conduction_band_of_its_spin_eV": 0.02, "hole_mass_mₑ": 3.4, "hole_masses_by_direction_mₑ": {"at 8° from a": 2.5, "along b": 3.0, "at 8° from the normal to the ab plane": 6.2}, "hole_mass_within_layers_mₑ": 4.0, "hole_density_of_states_mass_mₑ": 3.9, "effective_density_of_valence_states_at_300_K_per_cm3": 2e+20, "distance_to_the_next_valence_band_of_its_spin_eV": 0.37}, "ground_state": {"method": "r²SCAN+U+rVV10", "program": "dft", "energy_above_hull_meV_per_atom": 20, "magnetic_order": "antiferromagnetic"}, "notes_on_the_results": {"notes": ["Electrons: 1.36 mₑ along b, 80 at 26° from [101] and 690 at 7° from [10−1], with a harmonic mean of 4.01. Within the layers the mass runs from 1.36 mₑ along b to 160 along c, with a harmonic mean of 2.70, or 2.65 with the heavier counted as 50. Their density-of-states mass, with all bands and valleys, is 8.39 mₑ. At the edge's own wavevector, the next band of its spin lies 0.04 eV higher. Among the states within 0.1 eV of the edge, that vertical distance falls to about 0.02 eV.", "The magnetic cell is twice as large as the crystal's primitive cell. That folds the bands, so the next band can be the same one, brought from another wavevector."], "on_the_method": {"known_error": "We have no test on magnets or on bands as narrow as its electrons' and holes', whose masses depend strongly on the functional and the U, and whose real carriers often hop as small polarons."}}, "run_times": {"this_property": ["r²SCAN+U+rVV10 single point with band energies, 6 runs (14 atoms, 120 k-points, spin-polarised): from 11 s (bands at 43 k-points) to 96 s (bands at 262 k-points) on 16 vCPUs, summing to 4.8 min.", "BoltzTraP2, band interpolation and Boltzmann transport (14 atoms, 8 bands, 453 irreducible k-points): 4 s on 4 vCPUs (AMD EPYC).", "Together these used 77 vCPU-minutes."]}}